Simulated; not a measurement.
{"property": "core-level binding energies and their shifts (XPS)", "surface": "bare W(110)", "species": "What this step leaves on the surface.", "step": "Further dissociation, on bare W(110): first AlMe₃ monomer dissociates at its bond to Me; then the fragment gives Me to the face; and in this step the fragment gives Me to the face", "equation": "AlMe* → Al* + Me*", "notation": "A star marks what is bound to the surface. Me is methyl.", "molecules": ["AlMe₃, trimethylaluminium (TMA)"], "structure_from": "r²SCAN+rVV10 in our DFT code relaxed it, after a search with a learned potential. In that functional the step's energy is +0.02 eV, where a negative one is downhill. That doesn't show that the step occurs, and the product may have lower forms.", "series": ["Core levels after a step on several surfaces: first AlMe₃ monomer dissociates at its bond to Me; then the fragment gives Me to the face; and in this step the fragment gives Me to the face, changing the surface", "Core levels after a step on bare W(110): AlMe₃ monomer loses one Me after another, the first as it arrives from the gas, changing the number of ligands already lost"], "slab": "The slab was cut from the bulk crystal, with 4 atomic layers. The lowest 2 are held at the bulk's places. Here its cell has 64 W, Al, 3 C and 9 H in all, on 1.13 nm², which makes 0.88 of the added species per nm².", "definition": "A binding energy is the energy that takes one electron out of that atom's core shell, with the other electrons relaxed and the nuclei held, as in the main line of an X-ray photoelectron spectrum (XPS). It counts from the Fermi level. For a shift from a gas, the clean face's work function is added. A shift is this line less the other, so that a positive one is a higher binding energy. Its initial-state part is the change in the depth of the shell's Kohn–Sham level without a hole, and its final-state part is the rest, which is negative where the hole is better screened. Satellites, multiplets and vibrations are left out.", "method": "Plane-wave PAW DFT in VASP 6.6.1, in r²SCAN, RPBE and PBEsol, all on that one structure, with a cutoff of 450 eV, real-space projectors, Gaussian smearing of 0.15 eV, a Γ-centred 3×3 mesh, and the Coulomb kernel cut off across the vacuum. The PAW files are W_sv_GW, Al_GW, C and H. Each energy is the difference of two self-consistent total energies, with and without the hole (ΔSCF). The hole is spherical and has no spin, and the rest of the core is frozen. The runs have no spin. The electron goes to the Fermi level. Our own classical correction, for a charge and its mirror image with the calculated dipole, takes out the repulsion of the hole's periodic images. Charges are Bader's, from critic2, and count the hole's own. They're only a rough guide to a shift, since a hole makes its atom's basin swell, and the border between two atoms of one element moves easily. So a species' gain of Bader electrons overstates what the hole draws from the slab, most of all where its atom is bonded to the surface. A bond here is a distance within about 0.4 Å of the sum of two covalent radii. For H that is 0.3 Å, so a line's fragment may be named without an H that bridges to the surface.", "scale": "The calculation gives only differences, so each functional is made to match one measured line of each element, which no shift depends on: Al 2p3/2 at 72.7 eV from the Fermi level in aluminium (as given by Preobrajenski et al., 2021); C 1s at 290.84 eV in CH4 gas (as given by Wang and Chong, 2025); W 4f7/2 at 31.4 eV from the Fermi level in tungsten (as given by the X-Ray Data Booklet).", "known_errors": "Our lab check was on faces of metals, clean and with atoms or small molecules. r²SCAN missed 19 measured shifts of the substrate's own top atoms by 0.07 eV on average, or 20% of their mean size (RPBE by 0.06 eV and PBEsol by 0.06 eV), and by 0.1 at most, and had the right sign in 15 of the 15 of 0.2 eV or more. It missed 34 binding energies by 0.20 eV on average, or 0.05% (RPBE by 0.26 eV and PBEsol by 0.27 eV), and by 0.7 at most. In a change of those from one species or surface to another it missed by 0.29 eV, or 23% of the changes' mean size. That met our own marks. It had no case like this one, with such a species on this sort of substrate, so these values' errors may be larger. The scale of Al is set in a metallic crystal, and carries over to other materials less well. On such scales r²SCAN's binding energies of gases were off from measurements by -0.1 to +0.1 eV for Sn, -1.2 to -0.3 eV for Ti, -1.1 to -0.3 eV for Cr, +0.3 to +0.4 eV for Fe and +0.2 to +0.9 eV for Co (at most 0.3%), and no other element was tested. A distance between such a line and another element's has that error too, and shifts between like compounds should be surer. On the molecules by which we chose the PAW files, r²SCAN's shifts differed on average from those of all-electron PySCF, whose whole core relaxes, by 0.15 eV for Al (6%; 6 molecules; 0.09 eV in the final-state part alone), 0.05 eV for C (1%; 10 molecules; 0.03 eV in the final-state part alone) and 0.07 eV for W (1%; 4 molecules; 0.03 eV in the final-state part alone). In tests on Al, Cu or Ru, a line moved by 0.02 eV on average and 0.07 at most with the holes twice as far apart, at the same coverage (6 holes, in PBEsol); by 0.01 eV on average and 0.02 at most with a finer k-mesh (6 holes, in PBEsol); by 0.04 eV on average and 0.14 at most with a cutoff of 600 eV and exact projectors (6 holes, in r²SCAN). At the top of a tall species the holes' distance moved one by 0.11 eV. No thicker slab of a metal was tested. No shift of a surface species from a free molecule was checked against measurements, and such a one also has the error of the face's vacuum level. The lines are for this coverage, and include the field of the species in the other cells. In three PBEsol tests outside metals, a quarter of the coverage moved a line by 0.14 to 0.37 eV, or 14 to 27% of the species' change to the vacuum level. A line also depends on its structure: bonds 0.02 Å shorter moved one molecule's Hf 4f by 0.22 eV.", "substrate": {"about": "Its own lines are of a hole in a supercell of 64 atoms of the bulk crystal, at the slab's calculated lattice. The scales' crystals have lattices of their own, so even a pure metal's line can differ a little from the one that sets its scale.", "binding_energy_eV": {"W 4f7/2": {"r²SCAN": 31.39, "RPBE": 31.39, "PBEsol": 31.39}}, "clean_face's_work_function_eV": {"r²SCAN": 4.92, "RPBE": 4.68, "PBEsol": 4.92}, "work_function_with_the_species_in_r²SCAN_eV": 3.93}, "lines": [{"line": "Al 2p3/2", "atom": "Al1", "which_is": "Al, bonded to 4 W of the surface", "atoms_like_it_with_itself": 1, "bond_lengths_ang": {"surface W": [2.55, 2.56, 2.81, 2.99]}, "height_over_the_clean_face's_outermost_heavy_atom_ang": 1.9, "binding_energy_eV": {"r²SCAN": 71.58, "RPBE": 71.7, "PBEsol": 71.83}, "shifts": [{"from": "free AlMe3's Al bonded to 3 C", "eV": {"r²SCAN": -2.84, "RPBE": -2.9, "PBEsol": -2.57}, "initial-state_part_in_r²SCAN_eV": 1.36, "final-state_part_in_r²SCAN_eV": -4.2}], "in_r²SCAN": {"bader_charge_without_and_with_the_hole_e": [0.75, -0.36], "species'_gain_of_bader_electrons_with_the_hole": 2.08, "correction_for_the_hole's_images_already_included_eV": 0.0}}, {"line": "C 1s", "atom": "C2", "which_is": "C in CH3, bonded to 3 H, and to 3 W of the surface", "atoms_like_it_with_itself": 3, "bond_lengths_ang": {"H": [1.11, 1.12, 1.12], "surface W": [2.28, 2.43, 2.44]}, "height_over_the_clean_face's_outermost_heavy_atom_ang": 1.7, "binding_energy_eV": {"r²SCAN": 284.43, "RPBE": 284.48, "PBEsol": 284.53}, "shifts": [{"from": "free AlMe3's C bonded to 3 H and Al", "eV": {"r²SCAN": -0.1, "RPBE": -0.27, "PBEsol": -0.09}, "initial-state_part_in_r²SCAN_eV": 3.16, "final-state_part_in_r²SCAN_eV": -3.26}], "in_r²SCAN": {"bader_charge_without_and_with_the_hole_e": [-0.63, -1.32], "species'_gain_of_bader_electrons_with_the_hole": 0.64, "range_of_the_like_atoms'_initial-state_shifts_from_this_one_eV": [-0.08, 0.02], "correction_for_the_hole's_images_already_included_eV": 0.0}}, {"line": "W 4f7/2", "atom": "W3", "which_is": "surface W bonded to H and 10 W, and to C of the species", "atoms_like_it_with_itself": 5, "bond_lengths_ang": {"H": [2.21], "W": "2.70 to 3.15", "species C": [2.43]}, "height_over_the_clean_face's_outermost_heavy_atom_ang": 0.0, "binding_energy_eV": {"r²SCAN": 31.23, "RPBE": 31.23, "PBEsol": 31.24}, "shifts": [{"from": "the substrate's own line", "eV": {"r²SCAN": -0.16, "RPBE": -0.16, "PBEsol": -0.15}, "initial-state_part_in_r²SCAN_eV": 0.01, "final-state_part_in_r²SCAN_eV": -0.17}], "in_r²SCAN": {"bader_charge_without_and_with_the_hole_e": [0.11, -0.47], "correction_for_the_hole's_images_already_included_eV": 0.0}}, {"line": "W 4f7/2", "atom": "W4", "which_is": "surface W bonded to 10 W, and to C and Al of the species", "atoms_like_it_with_itself": 1, "bond_lengths_ang": {"W": "2.72 to 3.21", "species C": [2.5], "species Al": [2.99]}, "height_over_the_clean_face's_outermost_heavy_atom_ang": 0.1, "binding_energy_eV": {"r²SCAN": 31.38, "RPBE": 31.36, "PBEsol": 31.37}, "shifts": [{"from": "the substrate's own line", "eV": {"r²SCAN": -0.01, "RPBE": -0.03, "PBEsol": -0.02}, "initial-state_part_in_r²SCAN_eV": 0.16, "final-state_part_in_r²SCAN_eV": -0.17}], "in_r²SCAN": {"bader_charge_without_and_with_the_hole_e": [0.13, -0.47], "correction_for_the_hole's_images_already_included_eV": 0.0}}, {"line": "W 4f7/2", "atom": "W5", "which_is": "surface W bonded to 10 W, and to C of the species", "atoms_like_it_with_itself": 3, "bond_lengths_ang": {"W": "2.68 to 3.18", "species C": [2.27]}, "height_over_the_clean_face's_outermost_heavy_atom_ang": 0.0, "binding_energy_eV": {"r²SCAN": 31.2, "RPBE": 31.2, "PBEsol": 31.2}, "shifts": [{"from": "the substrate's own line", "eV": {"r²SCAN": -0.2, "RPBE": -0.2, "PBEsol": -0.19}, "initial-state_part_in_r²SCAN_eV": -0.09, "final-state_part_in_r²SCAN_eV": -0.11}], "in_r²SCAN": {"bader_charge_without_and_with_the_hole_e": [0.2, -0.39], "correction_for_the_hole's_images_already_included_eV": 0.0}}, {"line": "W 4f7/2", "atom": "W6", "which_is": "surface W bonded to 10 W, and to Al of the species", "atoms_like_it_with_itself": 3, "bond_lengths_ang": {"W": "2.66 to 3.27", "species Al": [2.55]}, "height_over_the_clean_face's_outermost_heavy_atom_ang": 0.0, "binding_energy_eV": {"r²SCAN": 30.96, "RPBE": 30.98, "PBEsol": 30.99}, "shifts": [{"from": "the substrate's own line", "eV": {"r²SCAN": -0.43, "RPBE": -0.41, "PBEsol": -0.4}, "initial-state_part_in_r²SCAN_eV": -0.35, "final-state_part_in_r²SCAN_eV": -0.08}], "in_r²SCAN": {"bader_charge_without_and_with_the_hole_e": [-0.42, -1.04], "range_of_the_like_atoms'_initial-state_shifts_from_this_one_eV": [-0.04, 0.27], "correction_for_the_hole's_images_already_included_eV": 0.0}}], "agreement_of_the_functionals": {"shifts_whose_sign_they_agree_on": 4, "shifts_whose_sign_they_disagree_on": 0, "other_shifts_within_0.1_eV_of_zero_in_one_or_more": 2, "their_mean_span": "0.09 eV, or 15% of the shifts' mean size"}, "clean_face's_top_atoms'_binding_energies_in_r²SCAN_eV": ["W bonded to 10 W, 0.0 Å deep: 31.16", "W bonded to 14 W, 2.2 Å deep: 31.40"], "structure": {"about": "In Å, with z along the outward normal. The atoms with lines are numbered, and the rest of the species and the slab's nearest atoms follow.", "cell_ang": [[10.951, 0.0, 0.0], [-3.65, 10.325, 0.0], [0.0, 0.0, 19.0]], "atoms": ["Al1 0.00 0.00 0.00", "C2 5.33 -5.69 -0.24", "W3 5.59 -3.95 -1.92", "W4 1.91 -1.36 -1.85", "W5 3.78 1.21 -1.94", "W6 1.08 1.22 -1.96", "H 4.35 -6.08 0.16", "H 5.38 -4.64 0.17", "H 6.11 -6.25 0.31", "C 4.99 0.33 -0.23", "H 4.21 0.88 0.33", "H 5.97 0.72 0.16", "H 4.95 -0.72 0.18", "C 1.70 -3.22 -0.19", "H 0.71 -3.59 0.20", "H 2.48 -3.81 0.34", "H 1.76 -2.18 0.24", "W 6.53 1.18 -1.92", "W 3.77 -6.50 -1.93", "W 4.71 -1.39 -1.92", "W 0.14 -3.96 -1.90", "W 2.85 -3.94 -1.95", "W 6.56 -6.56 -1.94", "W -0.84 -1.41 -1.96", "W 1.96 2.50 -4.12", "W 4.71 2.48 -4.11", "W 0.14 -0.09 -4.12", "W 2.88 -0.09 -4.11", "W 4.70 -5.25 -4.11", "W 6.51 -2.67 -4.12", "W 1.05 -2.68 -4.10", "W 8.37 -3.97 -1.96", "W -1.70 1.19 -1.90", "W 3.78 -2.67 -4.11", "W -0.78 2.49 -4.12", "W 5.61 -0.09 -4.11", "W 7.45 -1.42 -1.97", "W 7.43 -5.26 -4.11", "W 5.61 3.81 -1.96"]}, "run_times": ["the ground state of a slab in VASP, in PBEsol and then RPBE and then r²SCAN (77 atoms): 3,785 s on 16 vCPUs (Intel Xeon).", "a core hole of a slab in VASP, in PBEsol and then RPBE and then r²SCAN, 6 runs (77 atoms): 3,484 to 10,228 s each on 16 vCPUs (AMD EPYC, Intel Xeon)."]}